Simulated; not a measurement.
{"material": "amorphous Al₇₈B₂₂ oxide", "family": "silicate glasses and oxynitrides", "design": {"base": "Al", "second": "B", "second_percent": 22, "third": null, "third_percent": 0, "fourth": null, "fourth_percent": 0, "nitrogen": 0}, "nominal_atomic_percent": {"Al": 31.2, "B": 8.8, "O": 60.0}, "method": "One cell of this glass, which learned potentials quenched from the melt and DFT then relaxed. One cell's values scatter about the glass's. Springs kept the hot anions from pairing. So fast a quench leaves more disorder than a real glass has, and the composition may really crystallise or unmix. VASP then calculated the cells in r²SCAN+rVV10 at one k-point, without spin. A cell counts as relaxed if no force is over 0.15 eV/Å. A learned potential proposes how the ions follow a strain or a field, and directions in which it slides are pinned. That can leave one cell's modulus a fifth too high. The moduli are Voigt's averages, an upper bound. Neighbours are counted within 1.32 times the cation's usual distance to its three nearest anions, and their means are over the cations. The mean bond length averages each kind of bond's median. The formation energy is from the elements' crystals and molecules, whose runs had their own cutoff and k-meshes, with no correction. The electrons' responses are plain r²SCAN's. The spectrum is of independent electrons on a finer mesh, with the empty bands raised by HSE06's shift. Tauc's line is fitted where α is 30,000 to 200,000 per cm, and no gap is given where it ends well below the cells' lowest transitions. The index is at 633 nm, from ε∞ in a finite field, with that spectrum's dispersion.", "check_against_measurements": {"summary": "Against measurements on dense films and bulk glasses of oxides and oxynitrides, this method's mean error, and its root-mean-square error in a change, were: density 1% low and 5% (45 cases); Young's modulus 18% low and 21% (29 cases); index 1% high and 3% (34 cases); dielectric constant κ 3% low and 37% (76 cases); Tauc gap 13% low and 23% (31 cases, and 1 with no value). Over amorphous materials of all sorts, they were 1% high and 2% for 50 bond lengths, and 1% high and 13% for 53 coordination numbers. No formation energy or thermal conductivity was compared.", "properties": {"density": {"bar": "met", "least_change_taken_as_resolved": "12%"}, "Young's modulus": {"bar": "missed, with an error in a change of 21% (23% among films), against a bar of 11% and 64% for predicting no change", "least_change_taken_as_resolved": "26%"}, "refractive index": {"bar": "missed, with an error in a change of 4.1% among films, against a bar of 3.5% and 19% for predicting no change", "least_change_taken_as_resolved": "7%"}, "dielectric constant κ": {"bar": "missed, with an error in a change of 37% (45% among films), against a bar of 15% and 90% for predicting no change", "least_change_taken_as_resolved": "45%"}, "Tauc gap": {"bar": "missed, with an error in a change of 23%, against a bar of 9% and 39% for predicting no change", "least_change_taken_as_resolved": "26%"}, "mean bond length": {"bar": "missed, with an error in a change of 2.7% among films, against a bar of 2% and 22% for predicting no change", "least_change_taken_as_resolved": "4%"}, "mean coordination number": {"bar": "missed, with an error in a change of 13% (15% among films), against a bar of 10% and 69% for predicting no change", "least_change_taken_as_resolved": "17%"}}}, "atoms_in_the_cell": {"Al": 31, "B": 9, "O": 60}, "density_g_per_cm3": 3.011, "youngs_modulus_gpa": 141.942, "mean_coordination": 4.425, "mean_bond_length_angstrom": 1.751, "formation_energy_ev_per_atom": -3.052, "bulk_modulus_gpa": 125.349, "shear_modulus_gpa": 54.124, "failures": [], "structure_from_the_learned_potential": {"cubic_cell_side_angstrom": 10.139, "positions_angstrom": {"Al": [[6.657, 2.009, 6.248], [7.827, 9.456, 4.882], [0.726, 5.093, 3.17], [0.293, 0.719, 6.904], [7.716, 7.767, 7.813], [6.556, 3.855, 8.899], [8.524, 0.004, 1.535], [9.117, 3.45, 6.895], [0.297, 0.296, 4.182], [0.737, 6.206, 0.694], [8.068, 0.979, 8.801], [5.678, 0.703, 3.673], [4.787, 8.27, 8.276], [4.289, 4.391, 6.774], [1.726, 7.361, 4.833], [4.381, 9.223, 0.89], [3.447, 4.334, 2.113], [5.487, 6.425, 0.063], [9.605, 8.82, 9.41], [6.938, 4.783, 5.857], [8.055, 3.122, 3.619], [4.903, 7.38, 5.394], [2.747, 1.654, 3.5], [3.441, 9.837, 5.804], [2.648, 6.604, 8.28], [9.614, 7.954, 2.392], [6.719, 7.919, 2.426], [5.671, 5.591, 2.941], [4.776, 1.203, 8.593], [1.469, 4.546, 6.279], [8.164, 5.301, 1.025]], "B": [[1.247, 8.468, 7.263], [0.272, 2.981, 4.287], [2.034, 9.068, 2.562], [7.686, 2.524, 1.051], [9.978, 5.765, 8.661], [2.623, 2.05, 7.116], [4.313, 1.716, 1.231], [8.217, 7.091, 5.184], [5.528, 3.548, 4.196]], "O": [[1.646, 0.3, 5.551], [6.251, 7.344, 8.616], [0.34, 7.981, 0.639], [9.34, 10.082, 5.565], [0.765, 7.777, 6.217], [1.248, 8.073, 3.241], [9.254, 0.37, 10.125], [7.504, 8.003, 6.026], [4.483, 2.04, 10.102], [1.887, 5.13, 1.791], [0.491, 9.375, 7.983], [6.737, 9.454, 3.339], [1.5, 1.77, 7.741], [8.323, 5.841, 5.579], [0.359, 3.217, 5.735], [4.679, 5.362, 1.416], [6.781, 5.188, 9.99], [1.796, 0.242, 2.975], [1.64, 2.999, 3.739], [4.589, 9.693, 9.31], [8.603, 7.755, 4.054], [7.557, 1.401, 1.774], [4.025, 0.768, 4.408], [7.124, 6.199, 2.113], [4.811, 0.565, 1.834], [5.382, 5.801, 6.16], [0.051, 4.825, 7.551], [9.611, 4.077, 3.713], [9.218, 7.029, 8.426], [7.532, 4.173, 7.493], [8.047, 9.347, 8.45], [8.105, 8.422, 1.37], [4.012, 6.91, 9.261], [5.5, 7.938, 1.106], [9.063, 1.77, 7.57], [6.611, 0.585, 5.295], [6.662, 4.534, 4.033], [2.855, 5.555, 6.932], [4.389, 4.322, 3.678], [4.938, 3.813, 8.28], [5.43, 3.302, 5.68], [1.255, 6.132, 9.13], [3.71, 1.106, 7.151], [5.574, 7.153, 3.783], [1.469, 5.622, 4.69], [4.884, 8.779, 6.582], [6.077, 2.433, 3.496], [2.884, 8.747, 1.604], [7.514, 2.542, 9.825], [9.525, 9.708, 2.866], [9.64, 1.866, 3.859], [7.982, 3.645, 1.779], [3.496, 2.506, 2.041], [3.29, 8.104, 4.961], [7.917, 3.044, 5.477], [2.851, 3.246, 6.46], [2.545, 8.277, 7.701], [6.405, 1.432, 7.924], [9.521, 5.223, 9.984], [9.772, 6.137, 2.178]]}}, "structure_relaxed_by_dft": {"cubic_cell_side_angstrom": 10.146, "positions_angstrom": {"Al": [[6.663, 2.018, 6.266], [7.824, 9.47, 4.896], [0.741, 5.087, 3.164], [0.286, 0.72, 6.908], [7.727, 7.783, 7.826], [6.555, 3.868, 8.912], [8.537, 0.003, 1.539], [9.122, 3.451, 6.899], [0.296, 0.302, 4.185], [0.743, 6.213, 0.693], [8.072, 0.987, 8.817], [5.686, 0.705, 3.673], [4.793, 8.265, 8.275], [4.286, 4.405, 6.781], [1.727, 7.364, 4.834], [4.388, 9.216, 0.893], [3.457, 4.335, 2.104], [5.501, 6.426, 0.056], [9.62, 8.838, 9.422], [6.934, 4.799, 5.872], [8.062, 3.144, 3.631], [4.896, 7.391, 5.39], [2.753, 1.656, 3.487], [3.442, 9.855, 5.803], [2.651, 6.607, 8.288], [9.621, 7.953, 2.402], [6.725, 7.922, 2.431], [5.68, 5.593, 2.947], [4.782, 1.172, 8.6], [1.466, 4.551, 6.282], [8.178, 5.3, 1.039]], "B": [[1.251, 8.473, 7.27], [0.269, 2.987, 4.283], [2.037, 9.073, 2.565], [7.679, 2.517, 1.051], [9.982, 5.777, 8.667], [2.621, 2.054, 7.126], [4.325, 1.711, 1.22], [8.232, 7.099, 5.193], [5.528, 3.549, 4.206]], "O": [[1.646, 0.296, 5.557], [6.263, 7.346, 8.622], [0.339, 7.992, 0.646], [9.343, 10.101, 5.567], [0.773, 7.774, 6.222], [1.245, 8.076, 3.246], [9.262, 0.378, 10.138], [7.525, 8.02, 6.039], [4.499, 2.032, 10.096], [1.898, 5.137, 1.782], [0.49, 9.383, 7.988], [6.734, 9.452, 3.356], [1.49, 1.771, 7.741], [8.324, 5.846, 5.591], [0.355, 3.22, 5.735], [4.7, 5.356, 1.415], [6.799, 5.193, 10.007], [1.801, 0.245, 2.975], [1.644, 3.004, 3.732], [4.596, 9.68, 9.321], [8.613, 7.762, 4.056], [7.54, 1.381, 1.759], [4.026, 0.77, 4.403], [7.141, 6.201, 2.129], [4.819, 0.557, 1.832], [5.374, 5.81, 6.153], [0.05, 4.826, 7.553], [9.617, 4.093, 3.715], [9.225, 7.042, 8.429], [7.531, 4.166, 7.499], [8.056, 9.36, 8.469], [8.112, 8.43, 1.38], [4.02, 6.905, 9.263], [5.509, 7.932, 1.108], [9.063, 1.773, 7.577], [6.617, 0.602, 5.298], [6.667, 4.538, 4.044], [2.849, 5.569, 6.93], [4.389, 4.331, 3.678], [4.94, 3.861, 8.293], [5.432, 3.305, 5.695], [1.252, 6.148, 9.134], [3.71, 1.102, 7.159], [5.575, 7.155, 3.786], [1.47, 5.625, 4.691], [4.886, 8.783, 6.583], [6.078, 2.437, 3.495], [2.894, 8.745, 1.612], [7.506, 2.546, 9.828], [9.541, 9.715, 2.867], [9.637, 1.873, 3.851], [7.99, 3.636, 1.786], [3.51, 2.509, 2.036], [3.286, 8.121, 4.96], [7.922, 3.052, 5.483], [2.849, 3.257, 6.472], [2.552, 8.285, 7.714], [6.407, 1.421, 7.93], [9.526, 5.236, 9.996], [9.787, 6.135, 2.178]]}}, "run_times": ["melt and quench on the learned potential PET-MAD-S 1.6 (with VASP's single points, to correct its pressure), 5 runs (100 atoms): 4,988 to 9,045 s each on 4 vCPUs (AMD EPYC, Intel Xeon).", "r²SCAN+rVV10 relaxation in VASP, 6 runs (100 atoms): 160 to 607 s each on 16 vCPUs (AMD EPYC, Intel Xeon).", "r²SCAN response to a field in VASP, 4 runs (100 atoms): 339 to 872 s each on 16 vCPUs (AMD EPYC, Intel Xeon).", "r²SCAN+rVV10 force constants in VASP, 4 runs (100 atoms): 361 to 646 s each on 16 vCPUs (AMD EPYC, Intel Xeon).", "r²SCAN+rVV10 elastic constants in VASP, 6 runs (100 atoms): 499 to 1,619 s each on 16 vCPUs (AMD EPYC).", "HSE06 levels in VASP, 4 runs (100 atoms): 66 to 142 s each on 16 vCPUs (AMD EPYC, Intel Xeon).", "r²SCAN optical spectrum in VASP, 4 runs (100 atoms): 233 to 579 s each on 16 vCPUs (AMD EPYC, Intel Xeon).", "melt and quench on the learned potential PET-MAD-S 1.6 (100 atoms): 7,659 s on 4 vCPUs (AMD EPYC)."]}